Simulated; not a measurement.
{"formula": "Bi2S3", "space_group": "Pnma", "property": "point defect", "of": {"defect": "interstitial H"}, "method": {"name": "HSE06 supercell at one k-point, with the atoms held where r²SCAN+rVV10 left them after a search in PBEsol, and corrected for its size", "program": "VASP 6.6.1, with our DFT code for the band gap and the permittivities, and pydefect 0.10.1 for the correction", "known_error": "Hydrogen's levels were 0.09 eV from measured ones on average in eight semiconductors."}, "notes": ["Charges from +1 to −1 were calculated, in a supercell of 60 atoms whose images lie 11.1 Å apart. There, at one mean-value k-point, away from Γ, VASP relaxed twelve defect structures with PBEsol, and then, with r²SCAN+rVV10, the best at each charge that the defect held. A relaxation stops, often at its first step in the second functional, once it is predicted to gain under 4 meV more in the first or 8 meV in the second, and that gain is counted. One that runs out of steps may have up to 50 meV left. The size correction (after Kumagai and Oba) uses a static permittivity of 19 to 95 by axis.", "Only its likeliest places were calculated, so a lower one may have been missed. Only the nearest neighbours are listed, so longer bonds may be left out.", "The remaining notes are on the crystal's structure and ground state.", "Without spin–orbit coupling, the gap in r²SCAN+rVV10 of a compound of Pb, Bi or Po can be far wider than the real one, as it is in PbTe and Bi₂Te₃.", "With spin–orbit coupling a gap in r²SCAN+rVV10 is usually too narrow, so it needn't be nearer the real one than the gap without."], "caution": "The crystal's structure or ground state is in some doubt; see the notes after the results.", "values": {"host_band_gap_eV": 1.99, "stable_charges": [1, -1], "transition_levels": [{"charges": "+1/-1", "above_valence_band_eV": 1.8, "below_conduction_band_eV": 0.19}]}, "structure": {"cell": {"a": 11.361, "b": 3.987, "c": 11.076}, "sites": [["Bi", "4c", 0.0133, 0.25, 0.1743], ["Bi", "4c", 0.3393, 0.25, 0.9672], ["S", "4c", 0.0491, 0.25, 0.6286], ["S", "4c", 0.2141, 0.25, 0.3067], ["S", "4c", 0.3784, 0.25, 0.5572]], "relaxed_in": "r²SCAN+rVV10", "starting_structure": "a measured one from the Crystallography Open Database"}, "ground_state": {"method": "r²SCAN+rVV10", "program": "our DFT code", "energy_above_hull_meV_per_atom": 0, "magnetic_order": "none"}, "notes_on_the_results": {"notes": ["VASP then ran HSE06 on three of the defect's structures and on the perfect cell, with the atoms held. Those are the states that were stable in r²SCAN or might become so, and the hybrid hasn't tested any other charge. The valence-band top is the perfect cell's highest level, moved by r²SCAN's step from its k-point to the true top, and the gap of 2.0 eV is HSE06's by our DFT code. These values leave out spin–orbit coupling, which narrows the ground state's gap by 0.47 eV.", "As the Fermi level rises through the gap, the defect's charge goes from +1 to −1. (+1/−1) lies 1.80 eV above the valence-band top and 0.19 eV below the conduction-band bottom. It takes more than one electron at once (negative U), and there the charge 0 lies 0.18 eV higher by a hydrogen-like estimate.", "Counting from the valence-band top, the study from r²SCAN+rVV10's energies, in the same gap, has (+1/−1) at 1.71 eV.", "At a charge of +1, it has 1 S at 1.32 Å. At a charge of −1, it has 2 Bi at 2.03 to 2.32 Å.", "The remaining notes are on the crystal's structure and ground state.", "Only estimates put some other structures of this formula higher, so one may still be lower. They rest partly on a stored DFT result in ABINIT's r²SCAN, shifted by a fit to the scale of our DFT code's r²SCAN+rVV10, and partly on a structure that a learned potential relaxed, and DFT didn't."]}, "run_times": {"this_property": ["Our DFT code, r²SCAN single point, 2 runs (20 atoms): 8 s (20 k-points) and 15 s (90 k-points) on 4 vCPUs (AMD EPYC).", "Our DFT code, r²SCAN single point with band energies, 3 runs (20 atoms, 20 k-points): from 5 s (bands at 22 k-points) to 7 s (bands at 44 k-points) on 16 vCPUs (AMD EPYC), summing to 19 s.", "Our DFT code, r²SCAN single point with band energies, 3 runs (20 atoms): from 9 s (20 k-points, bands at 10 k-points) to 18 s (48 k-points, bands at 4 k-points) on 4 vCPUs (AMD EPYC), summing to 36 s.", "Our DFT code, HSE06 single point with band energies (20 atoms, 24 k-points, bands at 5 k-points): 73 s on 32 vCPUs (AMD EPYC).", "Our DFT code, r²SCAN DFPT Γ-point phonons, permittivity and Born charges with their ground state (20 atoms, 32 k-points, 108-point k-mesh for the density and further k-points of its own for the field's response): 1.8 min on 16 vCPUs (AMD EPYC).", "pydefect, finite-size charge corrections, 14 runs: 2 to 3 s each on 4 vCPUs, summing to 34 s.", "Its runs, timed or not, include those on the perfect crystal, and the semilocal search for the defect's structures."]}}